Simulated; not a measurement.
{"formula": "La4RuAu", "space_group": "C2/c", "property": "plasma frequency and Fermi velocity", "method": {"name": "r²SCAN", "program": "The DFT code and BoltzTraP2 26.3.1", "known_error": "In our tests on 28 metals, its plasma frequencies missed the measured ones by 13% in the median and were mostly too high, most of all in the magnets Fe and FeSn, at 1.7 and 2.6 times the measured."}, "notes": ["BoltzTraP2 interpolated the bands from 3555 irreducible k-points. The sums over the Fermi surface are at 300 K, without spin–orbit coupling. The plasma frequency is Drude's, unscreened. All electrons are taken to have one mean free path λ, which isn't calculated. Correlations that make electrons heavier are left out.", "These are the figures of the magnetic order that is given, and can change much with that order."], "caution": "The crystal's structure or ground state is in some doubt; see the notes after the results.", "values": {"plasma_frequency_eV": 2.03, "rms_fermi_velocity_1e5_m_per_s": 2.21, "resistivity_times_mean_free_path_1e-16_ohm_m2": 28.6, "lowest_plasma_frequency_eV": 1.83, "highest_plasma_frequency_eV": 2.18, "resistivity_times_mean_free_path_along_best_axis_1e-16_ohm_m2": 26.1, "resistivity_times_mean_free_path_along_worst_axis_1e-16_ohm_m2": 34.1, "spin_polarisation_of_current_percent": -5}, "structure": {"cell": {"a": 8.758, "b": 12.897, "c": 6.548, "beta": 104.07}, "sites": [["La", "8f", 0.1075, 0.1646, 0.0282], ["La", "8f", 0.1959, 0.4181, 0.4277], ["Ru", "4e", 0, 0.9995, 0.25], ["Au", "4e", 0, 0.6259, 0.25]], "relaxed_in": "r²SCAN", "starting_structure": "a calculated one from the Alexandria database"}, "ground_state": {"method": "r²SCAN", "program": "dft", "energy_above_hull_meV_per_atom": 42, "magnetic_order": "ferromagnetic", "kind_of_order_is_decided_in_this_method": false}, "notes_on_the_results": {"notes": ["The plasma frequency is 2.18 eV at 10° from the normal to the ab plane, 2.06 along b and 1.83 at 10° from a, with a root mean square of 2.03.", "The resistivity times λ is 26.1 × 10⁻¹⁶ Ω m² at 9° from the normal to the ab plane, 26.7 along b and 34.1 at 9° from a, with a harmonic mean of 28.6.", "The mean plasma frequency is 1.40 eV for the majority spin and 1.47 eV for the minority spin, which add in squares. In these sums the two spins have 0.47 and 0.50 states per eV and atom, with root-mean-square velocities of 2.19 and 2.23 × 10⁵ m/s. With one relaxation time, the current's spin polarisation is 5%, in favour of the minority spin.", "The remaining notes are on the crystal's structure and ground state.", "The magnetic order is undecided, since the lowest states are too close to rank with confidence. DFT often gives a metal weak moments that the real one lacks, so this one's may not be real."]}, "run_times": {"this_property": ["r²SCAN single point with band energies, 16 runs (12 atoms, 270 k-points, spin-polarised): from 1.8 min (bands at 320 k-points) to 3.5 min (bands at 592 k-points) on 16 vCPUs (AMD EPYC), summing to 43 min.", "BoltzTraP2, band interpolation and Boltzmann transport, 4 runs (12 atoms, 20 bands): from 4 s (67 irreducible k-points) to 11 s (1,256 irreducible k-points) on 4 vCPUs (AMD EPYC), summing to 25 s.", "BoltzTraP2, band interpolation and Boltzmann transport (12 atoms, 20 bands, 3,555 irreducible k-points): 38 s on 32 vCPUs (AMD EPYC).", "Together these used 12 vCPU-hours."]}}